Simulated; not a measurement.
{"formula": "Bi2MgPdO6", "space_group": "P2_1/c", "property": "phonon spectrum", "method": {"name": "harmonic phonons by finite displacements in r²SCAN", "program": "The DFT code for the forces and phonopy 4.13 for the interpolation, with our own scripts for the force constants and sums", "known_error": "In our tests of r²SCAN on insulators without moments, the highest optical frequency at Γ, without any longitudinal shift, was typically 1.3% from the measured one (91 crystals) and the entropy at 298 K 1.2% (62), with nine in ten within about 6 and 4%, but one soft polar mode was 30% too low."}, "notes": ["The force constants are from frozen waves at 8 distinct wavevectors, on a superlattice that is at least 10 Å across.", "The LO–TO splitting is from Born charges and ε∞ found by perturbation theory with r²SCAN.", "The optical frequencies at Γ are without the shift of the longitudinal modes.", "The sums over the modes are given whether or not the crystal survives to each temperature, and leave out anharmonicity and thermal expansion.", "An instability between the calculated wavevectors could be missed, as could a weak one to a uniform strain.", "The Debye temperature is that of a Debye spectrum with the same mean frequency, and can lie far from the usual one, which rests on the sound waves.", "The dispersion's lines are in the reciprocal axes of the conventional cell, and run from Γ up to the wave that doubles the primitive cell. A point with * is interpolated, which is least sure for the lowest branches, and can make a real mode imaginary. At ζ = 0 the longitudinal modes have their shift for that direction.", "Wavevectors q are in the reciprocal axes of the conventional cell.", "The vibrations are calculated without spin–orbit coupling, which can shift them with such heavy atoms.", "The remaining notes are on the crystal's structure and ground state.", "In our tests on compounds of Rh, Ir, Pd, Pt or Au with oxygen or a halogen, the gap in r²SCAN was typically 30 to 50% narrower than HSE06's, which may itself be too wide."], "values": {"has_imaginary_modes": false, "highest_frequency_cm-1": 629, "optical_frequencies_at_gamma_cm-1": [65, 73, 76, 84, 95, 100, 112, 115, 123, 123, 136, 139, 166, 168, 205, 216, 259, 263, 266, 271, 274, 281, 286, 287, 299, 306, 309, 312, 321, 323, 335, 338, 348, 350, 353, 355, 366, 373, 377, 399, 399, 409, 450, 461, 469, 517, 520, 529, 529, 544, 547, 551, 570, 572, 590, 604, 606], "highest_longitudinal_frequency_at_gamma_cm-1": 619, "frequencies_at_zone_boundary_cm-1": {"q = (0, 0, 1/2)": [54, 54, 57, 57, 65, 65, 89, 89, 109, 109, 116, 116, 131, 131, 158, 158, 204, 204, 232, 232, 257, 257, 272, 272, 276, 276, 291, 291, 301, 301, 327, 327, 341, 341, 351, 351, 354, 354, 366, 366, 385, 385, 401, 401, 434, 434, 468, 468, 520, 520, 529, 529, 549, 549, 564, 564, 599, 599, 619, 619], "q = (1/2, 1/2, 1/2)": [59, 59, 69, 69, 84, 84, 84, 84, 98, 98, 116, 116, 153, 153, 161, 161, 214, 214, 220, 220, 241, 241, 254, 254, 272, 272, 280, 280, 297, 297, 327, 327, 331, 331, 359, 359, 363, 363, 366, 366, 378, 378, 413, 413, 445, 445, 455, 455, 535, 535, 545, 545, 552, 552, 561, 561, 580, 580, 606, 606], "q = (0, 1/2, 0)": [61, 61, 64, 64, 74, 74, 92, 92, 101, 101, 111, 111, 164, 164, 173, 173, 190, 190, 212, 212, 235, 235, 266, 266, 281, 281, 291, 291, 304, 304, 316, 316, 344, 344, 351, 351, 355, 355, 368, 368, 383, 383, 400, 400, 451, 451, 468, 468, 512, 512, 543, 543, 550, 550, 571, 571, 587, 587, 619, 619], "q = (0, 1/2, 1/2)": [61, 61, 70, 70, 76, 76, 87, 87, 101, 101, 106, 106, 146, 146, 186, 186, 200, 200, 203, 203, 238, 238, 274, 274, 284, 284, 301, 301, 313, 313, 325, 325, 332, 332, 337, 337, 362, 362, 365, 365, 373, 373, 394, 394, 460, 460, 466, 466, 505, 505, 527, 527, 544, 544, 570, 570, 603, 603, 629, 629], "q = (1/2, 1/2, 0)": [66, 66, 67, 67, 76, 76, 88, 88, 99, 99, 109, 109, 160, 160, 168, 168, 202, 202, 204, 204, 225, 225, 264, 264, 271, 271, 295, 295, 306, 306, 318, 318, 330, 330, 355, 355, 363, 363, 368, 368, 382, 382, 405, 405, 437, 437, 460, 460, 533, 533, 545, 545, 548, 548, 562, 562, 598, 598, 605, 605], "q = (1/2, 0, 0)": [66, 68, 72, 74, 87, 87, 90, 94, 94, 95, 98, 99, 133, 154, 167, 170, 186, 215, 217, 225, 229, 241, 257, 263, 268, 269, 296, 303, 304, 306, 319, 322, 324, 326, 341, 350, 353, 356, 357, 359, 367, 383, 400, 414, 451, 453, 479, 491, 515, 519, 525, 535, 555, 558, 561, 565, 598, 599, 618, 625], "q = (1/2, 0, 1/2)": [66, 66, 75, 75, 78, 78, 94, 94, 98, 98, 106, 106, 150, 150, 152, 152, 194, 194, 221, 221, 239, 239, 262, 262, 268, 268, 299, 299, 315, 315, 321, 321, 325, 325, 341, 341, 356, 356, 366, 366, 376, 376, 416, 416, 447, 447, 466, 466, 516, 516, 553, 553, 555, 555, 571, 571, 576, 576, 617, 617]}, "dispersion_cm-1": {"(ζ, 0, 0)": {"ζ = 0": [0, 0, 0, 65, 73, 76, 84, 95, 100, 112, 115, 123, 129, 139, 158, 168, 190, 205, 216, 259, 263, 266, 271, 278, 281, 286, 297, 299, 309, 309, 312, 323, 332, 335, 341, 348, 350, 353, 355, 366, 373, 399, 399, 399, 431, 450, 467, 469, 519, 520, 529, 529, 547, 551, 568, 570, 590, 603, 604, 606], "ζ = 1/4*": [44, 50, 65, 68, 74, 76, 93, 94, 100, 105, 106, 115, 138, 151, 159, 171, 177, 196, 213, 234, 243, 259, 270, 278, 279, 284, 284, 288, 303, 308, 320, 321, 331, 333, 337, 343, 358, 359, 367, 369, 383, 384, 389, 410, 440, 448, 464, 478, 514, 517, 536, 543, 546, 556, 564, 568, 592, 598, 616, 616], "ζ = 1/2": [66, 68, 72, 74, 87, 87, 90, 94, 94, 95, 98, 99, 133, 154, 167, 170, 186, 215, 217, 225, 229, 241, 257, 263, 268, 269, 296, 303, 304, 306, 319, 322, 324, 326, 341, 350, 353, 356, 357, 359, 367, 383, 400, 414, 451, 453, 479, 491, 515, 519, 525, 535, 555, 558, 561, 565, 598, 599, 618, 625]}, "(0, ζ, 0)": {"ζ = 0": [0, 0, 0, 65, 73, 76, 85, 95, 100, 112, 115, 123, 136, 139, 166, 166, 181, 205, 216, 259, 263, 271, 271, 274, 283, 286, 287, 299, 306, 309, 313, 321, 333, 335, 338, 350, 353, 355, 363, 366, 377, 398, 399, 409, 433, 453, 461, 469, 517, 529, 529, 536, 544, 547, 570, 572, 580, 604, 606, 612], "ζ = 1/4*": [37, 41, 53, 64, 78, 78, 84, 96, 96, 108, 109, 128, 137, 149, 172, 178, 181, 194, 221, 230, 246, 256, 262, 278, 282, 287, 287, 296, 300, 309, 317, 318, 336, 340, 346, 347, 355, 358, 366, 367, 377, 392, 397, 406, 439, 460, 463, 468, 513, 520, 533, 543, 547, 550, 568, 576, 577, 598, 610, 618], "ζ = 1/2": [61, 61, 64, 64, 74, 74, 92, 92, 101, 101, 111, 111, 164, 164, 173, 173, 190, 190, 212, 212, 235, 235, 266, 266, 281, 281, 291, 291, 304, 304, 316, 316, 344, 344, 351, 351, 355, 355, 368, 368, 383, 383, 400, 400, 451, 451, 468, 468, 512, 512, 543, 543, 550, 550, 571, 571, 587, 587, 619, 619]}, "(0, 0, ζ)": {"ζ = 0": [0, 0, 0, 65, 73, 76, 84, 95, 102, 112, 115, 123, 134, 139, 160, 168, 190, 205, 216, 259, 263, 266, 271, 275, 281, 286, 288, 299, 306, 309, 312, 323, 335, 337, 348, 350, 353, 355, 365, 369, 373, 390, 399, 399, 418, 450, 469, 477, 520, 521, 529, 529, 547, 551, 557, 570, 590, 604, 606, 619], "ζ = 1/4*": [30, 31, 44, 67, 71, 71, 87, 91, 105, 109, 112, 122, 135, 136, 157, 165, 195, 207, 220, 250, 256, 264, 269, 275, 277, 281, 290, 296, 301, 310, 316, 331, 336, 339, 347, 349, 357, 359, 365, 366, 372, 392, 397, 401, 422, 447, 466, 475, 520, 520, 529, 529, 548, 550, 559, 570, 591, 605, 611, 620], "ζ = 1/2": [54, 54, 57, 57, 65, 65, 89, 89, 109, 109, 116, 116, 131, 131, 158, 158, 204, 204, 232, 232, 257, 257, 272, 272, 276, 276, 291, 291, 301, 301, 327, 327, 341, 341, 351, 351, 354, 354, 366, 366, 385, 385, 401, 401, 434, 434, 468, 468, 520, 520, 529, 529, 549, 549, 564, 564, 599, 599, 619, 619]}}, "density_of_states": {"bin_width_cm-1": 40, "percent_of_modes": [0, 9, 10, 4, 5, 5, 8, 9, 11, 9, 2, 6, 2, 9, 6, 4]}, "mean_frequency_cm-1": 314, "mean_frequency_by_element_cm-1": {"Bi": 100, "Mg": 305, "Pd": 268, "O": 394}, "debye_temperature_of_the_mean_frequency_K": 602, "widest_gap_cm-1": 14, "branch_groups": [{"branches": 48, "range_cm-1": [0, 491], "kinetic_energy_percent": {"O": 52, "Bi": 25, "Mg": 12, "Pd": 11}}, {"branches": 12, "range_cm-1": [505, 629], "kinetic_energy_percent": {"O": 91}}], "zero_point_energy_meV_per_atom": 58.4, "vibrational_free_energy_meV_per_atom": {"50 K": 58, "100 K": 56, "200 K": 45, "298 K": 26, "600 K": -70, "1000 K": -253}, "vibrational_entropy_J_per_K_mol_atoms": {"50 K": 2.0, "100 K": 6.2, "200 K": 14.9, "298 K": 22.2, "600 K": 37.6, "1000 K": 49.9}, "isochoric_heat_capacity_J_per_K_mol_atoms": {"50 K": 3.8, "100 K": 8.8, "200 K": 16.4, "298 K": 20.1, "600 K": 23.5, "1000 K": 24.4}, "isochoric_specific_heat_at_298_K_J_per_g_K": 0.312, "mean_on_site_force_constant_N_per_m": {"Bi": 165, "Mg": 143, "Pd": 592, "O": 164}, "rms_displacement_along_one_axis_at_298_K_Å": {"Bi": 0.076, "Mg": 0.076, "Pd": 0.056, "O": 0.083}, "rms_displacement_along_one_axis_at_0_K_Å": {"Bi": 0.031, "Mg": 0.05, "Pd": 0.029, "O": 0.057}, "rms_displacement_by_axis_at_298_K_Å": {"Bi": {"a": 0.075, "b": 0.075, "c": 0.077}, "Mg": {"a": 0.08, "b": 0.076, "c": 0.075}, "Pd": {"a": 0.054, "b": 0.057, "c": 0.055}, "O": {"a": 0.082, "b": 0.082, "c": 0.084}}}, "structure": {"cell": {"a": 5.467, "b": 5.778, "c": 9.489, "beta": 124.11}, "sites": [["Bi", "4e", 0.2367, 0.0657, 0.7298], ["Mg", "2a", 0, 0, 0], ["Pd", "2d", 0.5, 0, 0.5], ["O", "4e", 0.1633, 0.0389, 0.2562], ["O", "4e", 0.2103, 0.6817, 0.0243], ["O", "4e", 0.3505, 0.223, 0.0604]], "relaxed_in": "r²SCAN", "starting_structure": "a calculated one from the Alexandria database"}, "ground_state": {"method": "r²SCAN", "program": "dft", "energy_above_hull_meV_per_atom": 23, "magnetic_order": "none"}, "notes_on_the_results": {"notes": ["The zone's boundary is listed only where a wave doubles the cell. The softest mode there has 79% of its kinetic energy on Bi and 10% on Pd, and moves the atoms mostly along a. Bi moves furthest."]}, "run_times": {"this_property": ["r²SCAN single point (20 atoms, 96 k-points): 29 s on 4 vCPUs (Intel Xeon).", "r²SCAN single point, 144 runs: from 12 s (20 atoms, 96 k-points) to 79 s (40 atoms, 48 k-points) on 16 vCPUs, summing to 98 min.", "r²SCAN DFPT permittivity and Born charges with their ground state (20 atoms, 96 k-points, further k-points of its own for the field's response): 77 s on 16 vCPUs (Intel Xeon).", "phonopy, phonon spectrum and thermal properties from given force constants (20 atoms): 13 s on 4 vCPUs (Intel Xeon).", "phonopy, phonon density of states from given force constants (20 atoms): 5 s on 4 vCPUs (Intel Xeon).", "phonopy, phonon dispersion from given force constants (20 atoms): 2 s on 4 vCPUs (Intel Xeon).", "Together these used 27 vCPU-hours."]}}